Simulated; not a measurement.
{"formula": "CuSe6F2", "space_group": "P-1", "property": "orbital make-up of the electronic states", "method": {"name": "r²SCAN+rVV10, with Löwdin's projections of the states", "program": "our DFT code", "known_error": "In our tests on 61 crystals, our DFT code and VASP agreed within 0.05 eV on a centre and 1 point on a share nine times in ten, but another choice of orbitals often changes a share by 10 to 60% of itself, and typically moves a centre by 0.1 eV, or by 0.3 for an early metal's d and 0.7 for a metal's p."}, "notes": ["Our DFT code projects the states on free atoms' orbitals, made orthogonal by Löwdin's method, and our own script averages over energy, so counts and shares are approximate.", "A shell's centre is the mean energy of the middle 80% of its filled states, over all its element's atoms, and its marks are the means around their 10% and 90% points. Its count includes its share of the bonds, so a formally empty shell has one too.", "What a shell has below the lowest energy that is counted, as in the 2s bands of N, O and F, is left out, so its count can be short.", "Energies are from the valence-band top, and states are counted down to −12 eV. A shell may have gaps between its marks, so its centre is a mean and needn't be a level. Weight in a distant band can pull a mark far out, and the centre too.", "The shares of the highest filled and the lowest empty state are means over any states that are degenerate with them. Those within 0.3 eV can differ, since a flatter band nearby can outweigh that state.", "The rest of the states lies in shells that aren't named, such as most elements' outer s, or in no orbital, as between the atoms. Most metals' empty p shells aren't projected on, so their neighbours' counts and shares take in part of that weight.", "These states are calculated without spin–orbit coupling, which would split Se 4p.", "The remaining notes are on the crystal's structure and ground state.", "Without a U, the gap in r²SCAN+rVV10 of a compound with moments on an open d shell can be several times too narrow.", "r²SCAN+rVV10 can choose the wrong magnetic order, or give one to a crystal that really has none."], "caution": "The crystal's structure or ground state is in some doubt; see the notes after the results.", "structure": {"cell": {"a": 4.2, "b": 7.05, "c": 7.146, "alpha": 76.4, "beta": 104.73, "gamma": 96.57}, "sites": [["Cu", "1a", 0, 0, 0], ["Se", "2i", 0.2104, 0.7858, 0.5229], ["Se", "2i", -0.0128, 0.4238, 0.2229], ["Se", "2i", 0.203, 0.2753, 0.7567], ["F", "2i", 0.3572, 0.0581, 0.1886]], "relaxed_in": "r²SCAN+rVV10", "starting_structure": "a calculated one from the Alexandria database"}, "values": {"filled_shells": {"Cu 3d": {"electrons_per_atom": 9.3, "centre_eV": -2.79, "lower_mark_eV": -5.0, "upper_mark_eV": -1.7}, "Se 4p": {"electrons_per_atom": 3.8, "centre_eV": -3.17, "lower_mark_eV": -5.6, "upper_mark_eV": -0.7}, "F 2p": {"electrons_per_atom": 5.7, "centre_eV": -4.12, "lower_mark_eV": -5.9, "upper_mark_eV": -2.0}}, "shares_within_0.3_eV_of_the_valence_band_top_percent": {"Se 4p": 90, "Cu 3d": 3, "F 2p": 3, "the rest": 4}, "shares_within_0.3_eV_of_the_conduction_band_bottom_percent": {"Cu 3d": 45, "Se 4p": 38, "F 2p": 11, "the rest": 5}, "shares_of_the_highest_filled_state_percent": {"Se 4p": 94, "F 2p": 2, "the rest": 5}, "shares_of_the_lowest_empty_state_percent": {"Cu 3d": 44, "Se 4p": 39, "F 2p": 10, "the rest": 7}}, "ground_state": {"method": "r²SCAN+rVV10", "program": "our DFT code", "energy_above_hull_meV_per_atom": 111, "magnetic_order": "antiferromagnetic"}, "notes_on_the_results": {"notes": ["The remaining notes are on the crystal's structure and ground state.", "The crystal's relaxation moved far from the starting structure.", "Started from a learned potential's guess instead, DFT relaxes the crystal into another form, with space group C2/m and 21.99 Å³ per atom, which is 10 meV per atom lower, and which the energy above the hull doesn't count."]}, "run_times": {"this_property": ["Our DFT code, r²SCAN+rVV10 single point with density of states (18 atoms, 100 k-points, 8×8×8 k-mesh for the density of states, spin-polarised): 3.5 min on 16 vCPUs (AMD EPYC)."]}}